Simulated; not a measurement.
{"formula": "ScPtCuAl", "space_group": "F-43m", "property": "orbital make-up of the electronic states", "method": {"name": "r²SCAN, with Löwdin's projections of the states", "program": "our DFT code", "known_error": "In our tests on 61 crystals, our DFT code and VASP agreed within 0.05 eV on a centre and 1 point on a share nine times in ten, but another choice of orbitals often changes a share by 10 to 60% of itself, and typically moves a centre by 0.1 eV, or by 0.3 for an early metal's d and 0.7 for a metal's p."}, "notes": ["Our DFT code projects the states on free atoms' orbitals, made orthogonal by Löwdin's method, and our own script averages over energy, so counts and shares are approximate.", "A shell's centre is the mean energy of the middle 80% of its filled states, over all its element's atoms, and its marks are the means around their 10% and 90% points. Its count includes its share of the bonds, so a formally empty shell has one too.", "Energies are from the Fermi level, and states are counted down to −12 eV, or −17 for Sc 3d and Al 3p. A shell may have gaps between its marks, so its centre is a mean and needn't be a level. Weight in a distant band can pull a mark far out, and the centre too.", "Densities of states are of both spins, and are converged to about 5%, except beside narrow peaks and in dips. Those at the Fermi level are averaged over about 0.1 eV, so beside a steep edge they take in its tail.", "The rest of the states lies in shells that aren't named, such as most elements' outer s, or in no orbital, as between the atoms. Most metals' empty p shells aren't projected on, so their neighbours' counts and shares take in part of that weight.", "The d shell of Sc is wide enough to take in part of the neighbours' states, so its weight in the filled states and at the Fermi level can be too high.", "These states are calculated without spin–orbit coupling, which would split Pt 5d."], "structure": {"cell": {"a": 6.265}, "sites": [["Sc", "4a", 0, 0, 0], ["Pt", "4c", 0.25, 0.25, 0.25], ["Cu", "4d", 0.75, 0.75, 0.75], ["Al", "4b", 0.5, 0.5, 0.5]], "relaxed_in": "r²SCAN", "starting_structure": "a calculated one from the Open Quantum Materials Database"}, "values": {"filled_shells": {"Sc 3d": {"electrons_per_atom": 2.0, "centre_eV": -2.77, "lower_mark_eV": -5.8, "upper_mark_eV": -0.3}, "Pt 5d": {"electrons_per_atom": 9.0, "centre_eV": -4.02, "lower_mark_eV": -5.3, "upper_mark_eV": -2.4}, "Cu 3d": {"electrons_per_atom": 9.7, "centre_eV": -3.34, "lower_mark_eV": -4.4, "upper_mark_eV": -2.5}, "Al 3p": {"electrons_per_atom": 2.6, "centre_eV": -3.44, "lower_mark_eV": -6.3, "upper_mark_eV": -0.6}}, "states_at_the_fermi_level_per_eV_per_atom": 0.43, "mean_states_per_eV_per_atom_in_ranges_from_the_fermi_level": {"−1.5 to 0 eV": 0.45, "−0.3 to 0 eV": 0.42, "0 to 0.3 eV": 0.46, "0 to 1.5 eV": 0.31}, "shares_at_the_fermi_level_percent": {"Sc 3d": 40, "Al 3p": 25, "Pt 5d": 12, "Cu 3d": 9, "the rest": 15}, "states_at_the_fermi_level_per_eV_per_atom_of_its_element": {"Sc 3d": 0.68, "Pt 5d": 0.21, "Cu 3d": 0.15, "Al 3p": 0.42}}, "ground_state": {"method": "r²SCAN", "program": "our DFT code", "energy_above_hull_meV_per_atom": 70, "magnetic_order": "none"}, "notes_on_the_results": {"notes": ["Within 1.5 eV of the Fermi level the density of states, per eV and atom and averaged over about 0.1 eV, is highest (0.52) at +0.35 eV. Within 1.5 eV of the Fermi level it is lowest (0.16) at +0.85 eV."]}, "run_times": {"this_property": ["Our DFT code, r²SCAN single point with density of states (4 atoms, 10×10×10 k-mesh, 18×18×18 k-mesh for the density of states): 14 s on 4 vCPUs (AMD EPYC)."]}}